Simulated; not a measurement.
{"formula": "CaMg2Bi2", "space_group": "P-3m1", "property": "point defect", "of": {"defect": "Ca on Mg's site"}, "method": {"name": "DD-RSH-CAM supercell at one k-point, with the atoms held where r²SCAN+rVV10 left them after a search in PBEsol, and corrected for its size", "program": "VASP 6.6.1, with our DFT code for the band gap and the permittivities, and pydefect 0.10.1 for the correction", "known_error": "This sort of defect wasn't checked systematically, but donors' levels deeper than 0.1 eV were 0.4 eV from measured ones on average, and anion vacancies' 0.2 eV."}, "notes": ["Charges from +2 to −2 were calculated, in a supercell of 50 atoms whose images lie 11.2 Å apart. There, at one mean-value k-point, away from Γ, VASP relaxed 13 defect structures with PBEsol, and then, with r²SCAN+rVV10, the best at each charge that the defect held. A relaxation stops, often at its first step in the second functional, once it is predicted to gain under 4 meV more in the first or 8 meV in the second, and that gain is counted. One that runs out of steps may have up to 50 meV left. The size correction (after Kumagai and Oba) uses a static permittivity of 16.1 to 18.0 by axis.", "An electron that might trap itself beside it wasn't sought. Only the nearest neighbours are listed, so longer bonds may be left out.", "The remaining notes are on the crystal's structure and ground state.", "The ground state's two gaps alone don't show whether spin–orbit coupling has inverted the bands.", "Without spin–orbit coupling, the gap in r²SCAN+rVV10 of a compound of Pb, Bi or Po can be far wider than the real one, as it is in PbTe and Bi₂Te₃.", "With spin–orbit coupling a gap in r²SCAN+rVV10 is usually too narrow, unless the bands are inverted, so it needn't be nearer the real one than the gap without."], "structure": {"cell": {"a": 4.735, "c": 7.652}, "sites": [["Ca", "1a", 0, 0, 0], ["Mg", "2d", "1/3", "2/3", 0.3715], ["Bi", "2d", "1/3", "2/3", 0.7591]], "relaxed_in": "r²SCAN+rVV10", "starting_structure": "a measured one from the Crystallography Open Database"}, "values": {"host_band_gap_eV": 1.2, "stable_charges": [0], "transition_levels": []}, "ground_state": {"method": "r²SCAN+rVV10", "program": "our DFT code", "energy_above_hull_meV_per_atom": 0, "magnetic_order": "none"}, "notes_on_the_results": {"notes": ["VASP then ran DD-RSH-CAM on one of the defect's structures and on the perfect cell, with the atoms held. Those are the states that were stable in r²SCAN or might become so, and the hybrid hasn't tested any other charge. The valence-band top is the perfect cell's highest level, moved by r²SCAN's step from its k-point to the true top, and the gap of 1.2 eV is DD-RSH-CAM's by our DFT code. These values leave out spin–orbit coupling, which narrows the ground state's gap by 0.58 eV. DD-RSH-CAM's share of exact exchange falls from 100% at short range to 9% at long range, which is the inverse of the crystal's electronic permittivity, and is half way between at 0.4 Å.", "The defect is neutral at every Fermi level, with no level found in the gap. No positive state was found to be stable in the gap. No negative state was found to be stable in the gap.", "Counting from the valence-band top, the study from r²SCAN+rVV10's energies, in HSE06's gap of 1.1 eV, has no level in the gap.", "At a charge of 0, it has 4 Bi at 3.02 to 3.07 Å and 3 Mg at 3.44 Å, where Mg had 4 Bi at 2.91 to 2.97 Å and 3 Mg at 3.37 Å."]}, "run_times": {"this_property": ["Our DFT code, r²SCAN DFPT permittivity and Born charges with their ground state (5 atoms, 196 k-points, further k-points of its own for the field's response): 2.6 min on 16 vCPUs (Intel Xeon).", "Our DFT code, RPA@r²SCAN dielectric matrix at one q-point with its ground state (5 atoms, 4 k-points, 1,334 empty bands, 150 eV screening cutoff): 9 s on 16 vCPUs (Intel Xeon).", "Our DFT code, DD-RSH-CAM single point (5 atoms, 144 k-points): 50 s on 16 vCPUs (Intel Xeon).", "Our DFT code, r²SCAN single point, 2 runs (5 atoms): 6 s (75 k-points) and 9 s (288 k-points) on 4 vCPUs (Intel Xeon).", "Our DFT code, r²SCAN single point with band energies, 3 runs (5 atoms): from 6 s (75 k-points, bands at 25 k-points) to 10 s (75 k-points, bands at 68 k-points) on 4 vCPUs, summing to 22 s.", "Our DFT code, HSE06 single point (5 atoms, 144 k-points): 21 s on 16 vCPUs (AMD EPYC).", "Our DFT code, r²SCAN DFPT Γ-point phonons, permittivity and Born charges with their ground state (5 atoms, 196 k-points, further k-points of its own for the field's response): 39 s on 16 vCPUs (AMD EPYC).", "pydefect, finite-size charge corrections, 12 runs: 2 to 4 s each on 4 vCPUs (Intel Xeon), summing to 36 s.", "Its runs, timed or not, include those on the perfect crystal, and the semilocal search for the defect's structures."]}}